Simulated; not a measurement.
{"formula": "SrLa2O4", "space_group": "Pnma", "property": "effective masses", "method": {"name": "r²SCAN without spin–orbit coupling or phonons, as the bare bands' conductivity masses, averaged over each edge's carriers at 300 K", "program": "The DFT code and BoltzTraP2 26.3.1", "known_error": "We have no test on bands as narrow as its holes', whose masses depend strongly on the functional, and whose real carriers often hop as small polarons, while in our tests the electrons' masses of 12 semiconductors were 8% off HSE06's."}, "notes": ["A carrier's mass is the harmonic mean over directions.", "The distance to the next band is the least at one k-point, among the states within 0.1 eV of the edge.", "Coordinates of k are in the reciprocal axes of the conventional cell.", "The remaining notes are on the crystal's structure and ground state.", "The gap in r²SCAN is typically 20 to 30% too narrow, by our tests."], "caution": "The crystal's structure or ground state is in some doubt; see the notes after the results.", "values": {"electron_mass_mₑ": 1.3, "electron_masses_by_direction_mₑ": {"along c": 0.93, "along a": 1.4, "along b": 1.7}, "electron_density_of_states_mass_mₑ": 1.3, "effective_density_of_conduction_states_at_300_K_per_cm3": 3.5e+19, "conduction_bottom_at": "Γ", "distance_to_the_next_conduction_band_eV": 0.26, "hole_mass_mₑ": 5.6, "hole_masses_by_direction_mₑ": {"along b": 3.4, "along a": 4.8, "along c": 32}, "hole_density_of_states_mass_mₑ": 10, "effective_density_of_valence_states_at_300_K_per_cm3": 7.9e+20, "valence_top_at": "near k = (0, 0.43, 0.11)", "distance_to_the_next_valence_band_eV": 0.0}, "structure": {"cell": {"a": 10.286, "b": 3.671, "c": 12.36}, "sites": [["Sr", "4c", 0.2572, 0.25, 0.1451], ["La", "4c", 0.063, 0.25, 0.8801], ["La", "4c", 0.1008, 0.25, 0.3923], ["O", "4c", 0.0173, 0.25, 0.2111], ["O", "4c", 0.0615, 0.25, 0.5855], ["O", "4c", 0.2722, 0.25, 0.805], ["O", "4c", 0.3513, 0.25, 0.5084]], "relaxed_in": "r²SCAN", "starting_structure": "a calculated one from the Alexandria database"}, "ground_state": {"method": "r²SCAN", "program": "dft", "energy_above_hull_meV_per_atom": 43, "magnetic_order": "none"}, "notes_on_the_results": {"notes": ["The remaining notes are on the crystal's structure and ground state.", "Learned potentials relaxed some other structures of this formula and put them higher, and DFT didn't calculate them, so one may still be lower."]}, "run_times": {"this_property": ["r²SCAN single point with band energies, 6 runs (28 atoms, 20 k-points): from 21 s (bands at 32 k-points) to 64 s (bands at 320 k-points) on 16 vCPUs (AMD EPYC), summing to 3.6 min.", "r²SCAN single point with band energies (28 atoms, 20 k-points, bands at 1 k-point): 20 s on 4 vCPUs (AMD EPYC).", "BoltzTraP2, band interpolation and Boltzmann transport (28 atoms, 14 bands, 484 irreducible k-points): 17 s on 4 vCPUs (Intel Xeon).", "Together these used 60 vCPU-minutes."]}}